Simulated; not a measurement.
{"formula": "ScRu5Al4", "space_group": "P4/mmm", "property": "orbital make-up of the electronic states", "method": {"name": "r²SCAN, with Löwdin's projections of the states", "program": "our DFT code", "known_error": "In our tests on 61 crystals, our DFT code and VASP agreed within 0.05 eV on a centre and 1 point on a share nine times in ten, but another choice of orbitals often changes a share by 10 to 60% of itself, and typically moves a centre by 0.1 eV, or by 0.3 for an early metal's d and 0.7 for a metal's p."}, "notes": ["Our DFT code projects the states on free atoms' orbitals, made orthogonal by Löwdin's method, and our own script averages over energy, so counts and shares are approximate.", "A shell's centre is the mean energy of the middle 80% of its filled states, over all its element's atoms, and its marks are the means around their 10% and 90% points. Its count includes its share of the bonds, so a formally empty shell has one too.", "Energies are from the Fermi level, and states are counted down to −12 eV, or −17 for Sc 3d and Al 3p. A shell may have gaps between its marks, so its centre is a mean and needn't be a level. Weight in a distant band can pull a mark far out, and the centre too.", "Densities of states are of both spins, and are converged to about 5%, except beside narrow peaks and in dips. Those at the Fermi level are averaged over about 0.1 eV, so beside a steep edge they take in its tail.", "The rest of the states lies in shells that aren't named, such as most elements' outer s, or in no orbital, as between the atoms. Most metals' empty p shells aren't projected on, so their neighbours' counts and shares take in part of that weight.", "The d shell of Sc is wide enough to take in part of the neighbours' states, so its weight in the filled states and at the Fermi level can be too high."], "structure": {"cell": {"a": 3.033, "c": 15.087}, "sites": [["Sc", "1a", 0, 0, 0], ["Ru", "1d", 0.5, 0.5, 0.5], ["Ru", "2h", 0.5, 0.5, 0.1118], ["Ru", "2h", 0.5, 0.5, 0.3054], ["Al", "2g", 0, 0, 0.208], ["Al", "2g", 0, 0, 0.4025]], "relaxed_in": "r²SCAN", "starting_structure": "a calculated one from the Alexandria database"}, "values": {"filled_shells": {"Sc 3d": {"electrons_per_atom": 1.8, "centre_eV": -1.9, "lower_mark_eV": -3.7, "upper_mark_eV": -0.5}, "Ru 4d": {"electrons_per_atom": 7.6, "centre_eV": -2.0, "lower_mark_eV": -4.4, "upper_mark_eV": -0.4}, "Al 3p": {"electrons_per_atom": 2.0, "centre_eV": -3.57, "lower_mark_eV": -6.8, "upper_mark_eV": -0.8}}, "states_at_the_fermi_level_per_eV_per_atom": 0.88, "mean_states_per_eV_per_atom_in_ranges_from_the_fermi_level": {"−1.5 to 0 eV": 1.29, "−0.3 to 0 eV": 1.01, "0 to 0.3 eV": 0.71, "0 to 1.5 eV": 0.3}, "shares_at_the_fermi_level_percent": {"Ru 4d": 78, "Al 3p": 10, "Sc 3d": 4, "the rest": 8}, "states_at_the_fermi_level_per_eV_per_atom_of_its_element": {"Sc 3d": 0.37, "Ru 4d": 1.37, "Al 3p": 0.22}}, "ground_state": {"method": "r²SCAN", "program": "our DFT code", "energy_above_hull_meV_per_atom": 30, "magnetic_order": "none"}, "notes_on_the_results": {"notes": ["Within 1.5 eV of the Fermi level the density of states, per eV and atom and averaged over about 0.1 eV, is highest (1.70) at −0.90 eV. It stays above half of that from −2.08 to +0.03 eV, which reaches beyond those 1.5 eV. Within 1.5 eV of the Fermi level it is lowest (0.12) at +1.35 eV."]}, "run_times": {"this_property": ["Our DFT code, r²SCAN single point with density of states (10 atoms, 432 k-points, 2,420-point k-mesh for the density of states): 14 s on 16 vCPUs (AMD EPYC)."]}}